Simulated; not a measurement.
{"material": "amorphous Sn₄₉In₂₉Zn₂₂ oxide", "family": "amorphous oxide semiconductors", "design": {"base": "Sn", "second": "Zn", "second_percent": 22, "third": "In", "third_percent": 29, "fourth": null, "fourth_percent": 0}, "nominal_atomic_percent": {"In": 11.01, "O": 62.05, "Sn": 18.6, "Zn": 8.35}, "method": "One cell of this glass, which learned potentials quenched from the melt and DFT then relaxed. One cell's values scatter about the glass's. Springs kept the hot anions from pairing. So fast a quench leaves more disorder than a real glass has, and the composition may really crystallise or unmix. VASP then calculated the cells in r²SCAN+rVV10 at one k-point, without spin. A cell counts as relaxed if no force is over 0.15 eV/Å. A learned potential proposes how the ions follow a strain or a field, and directions in which it slides are pinned. That can leave one cell's modulus a fifth too high. The moduli are Voigt's averages, an upper bound. Neighbours are counted within 1.32 times the cation's usual distance to its three nearest anions, and their means are over the cations. The mean bond length averages each kind of bond's median. The formation energy is from the elements' crystals and molecules, whose runs had their own cutoff and k-meshes, with no correction. The electrons' responses are plain r²SCAN's. The spectrum is of independent electrons on a finer mesh, with the empty bands raised by HSE06's shift. Tauc's line is fitted where α is 30,000 to 200,000 per cm, and no gap is given where it ends well below the cells' lowest transitions. The index is at 633 nm, from ε∞ in a finite field, with that spectrum's dispersion.", "check_against_measurements": {"summary": "Against measurements on dense films and bulk glasses of oxides and oxynitrides, this method's mean error, and its root-mean-square error in a change, were: density 1% low and 5% (45 cases); Young's modulus 18% low and 21% (29 cases); index 1% high and 3% (34 cases); dielectric constant κ 3% low and 37% (76 cases); Tauc gap 13% low and 23% (31 cases, and 1 with no value). Over amorphous materials of all sorts, they were 1% high and 2% for 50 bond lengths, and 1% high and 13% for 53 coordination numbers. No formation energy or thermal conductivity was compared.", "properties": {"density": {"bar": "met", "least_change_taken_as_resolved": "12%"}, "Young's modulus": {"bar": "missed, with an error in a change of 21% (23% among films), against a bar of 11% and 64% for predicting no change", "least_change_taken_as_resolved": "26%"}, "refractive index": {"bar": "missed, with an error in a change of 4.1% among films, against a bar of 3.5% and 19% for predicting no change", "least_change_taken_as_resolved": "7%"}, "dielectric constant κ": {"bar": "missed, with an error in a change of 37% (45% among films), against a bar of 15% and 90% for predicting no change", "least_change_taken_as_resolved": "57%"}, "mean bond length": {"bar": "missed, with an error in a change of 2.7% among films, against a bar of 2% and 22% for predicting no change", "least_change_taken_as_resolved": "4%"}, "mean coordination number": {"bar": "missed, with an error in a change of 13% (15% among films), against a bar of 10% and 69% for predicting no change", "least_change_taken_as_resolved": "17%"}}}, "atoms_in_the_cell": {"In": 10, "O": 62, "Sn": 19, "Zn": 9}, "density_g_per_cm3": 6.195, "youngs_modulus_gpa": 90.473, "mean_coordination": 5.342, "mean_bond_length_angstrom": 2.07, "formation_energy_ev_per_atom": -1.692, "bulk_modulus_gpa": 86.915, "shear_modulus_gpa": 34.102, "failures": [], "structure_from_the_learned_potential": {"cubic_cell_side_angstrom": 11.034, "positions_angstrom": {"In": [[5.02, 9.375, 9.669], [8.372, 10.851, 9.359], [5.003, 6.908, 4.355], [4.128, 9.861, 2.8], [2.449, 1.331, 7.651], [8.646, 6.933, 3.779], [0.722, 10.547, 1.92], [10.029, 8.711, 7.332], [7.089, 7.23, 6.82], [1.61, 4.614, 7.695]], "O": [[6.565, 10.804, 6.31], [8.171, 8.393, 8.154], [0.813, 3.268, 3.723], [5.148, 5.415, 2.714], [3.016, 10.318, 9.121], [8.231, 1.505, 7.906], [5.25, 8.413, 7.52], [0.208, 7.846, 8.958], [3.649, 3.248, 3.865], [2.032, 1.923, 9.679], [4.666, 7.902, 2.406], [7.657, 6.568, 1.862], [8.0, 8.957, 3.079], [10.284, 5.91, 1.095], [9.487, 10.856, 5.415], [2.368, 6.585, 7.283], [2.802, 3.192, 6.808], [8.636, 8.288, 5.59], [10.89, 2.994, 0.785], [4.535, 1.815, 10.896], [4.309, 10.267, 0.565], [0.709, 4.726, 9.643], [7.57, 0.401, 0.667], [5.902, 3.166, 8.794], [8.665, 5.895, 9.824], [3.303, 4.262, 0.754], [3.595, 7.71, 9.561], [2.178, 1.105, 1.714], [5.051, 0.694, 2.787], [1.45, 5.364, 2.106], [7.619, 0.655, 3.77], [5.603, 9.142, 4.6], [9.608, 5.092, 3.774], [3.072, 8.939, 5.713], [6.953, 6.434, 4.917], [2.918, 6.318, 4.171], [5.856, 5.189, 10.926], [4.338, 0.603, 7.26], [0.551, 0.546, 3.86], [3.128, 0.381, 4.64], [7.984, 3.517, 0.035], [3.465, 4.917, 9.146], [8.792, 9.207, 10.605], [1.627, 7.31, 0.264], [2.02, 9.328, 3.103], [6.212, 8.112, 10.865], [0.146, 7.21, 3.897], [4.701, 5.708, 6.172], [0.567, 8.65, 6.015], [5.874, 2.51, 5.862], [1.334, 10.251, 11.006], [9.818, 1.289, 10.229], [0.998, 0.44, 6.531], [10.103, 10.575, 8.202], [6.285, 10.994, 9.121], [0.09, 2.67, 7.903], [9.72, 2.46, 5.511], [9.785, 0.349, 1.975], [0.321, 5.439, 6.247], [10.498, 8.856, 1.74], [9.144, 2.809, 2.664], [6.268, 6.121, 8.387]], "Sn": [[0.617, 7.264, 1.998], [1.815, 8.707, 9.766], [3.265, 4.832, 2.734], [0.178, 2.718, 9.883], [5.776, 6.724, 1.224], [6.234, 1.468, 7.605], [2.917, 0.547, 10.894], [7.672, 9.946, 4.845], [2.243, 1.85, 3.599], [10.057, 1.135, 6.999], [9.558, 1.259, 3.914], [4.286, 6.508, 8.003], [4.638, 3.717, 10.331], [4.71, 9.913, 6.27], [1.556, 10.145, 5.072], [1.48, 6.923, 5.458], [10.73, 4.258, 2.337], [8.66, 9.741, 1.419], [8.901, 1.981, 0.836]], "Zn": [[7.208, 4.619, 9.345], [5.886, 1.523, 4.259], [10.451, 4.161, 5.249], [4.447, 3.806, 5.939], [7.79, 7.618, 9.864], [2.24, 5.52, 10.751], [8.387, 5.263, 0.699], [5.715, 0.723, 0.984], [10.529, 6.317, 9.996]]}}, "structure_relaxed_by_dft": {"cubic_cell_side_angstrom": 11.014, "positions_angstrom": {"In": [[5.019, 9.359, 9.644], [8.353, 10.817, 9.335], [4.976, 6.897, 4.358], [4.109, 9.836, 2.79], [2.439, 1.331, 7.642], [8.639, 6.926, 3.772], [0.703, 10.534, 1.898], [9.992, 8.683, 7.331], [7.064, 7.223, 6.803], [1.609, 4.609, 7.695]], "O": [[6.552, 10.775, 6.305], [8.116, 8.421, 8.14], [0.86, 3.292, 3.704], [5.139, 5.396, 2.727], [3.002, 10.308, 9.077], [8.222, 1.498, 7.88], [5.221, 8.403, 7.49], [0.199, 7.831, 8.943], [3.674, 3.218, 3.871], [2.036, 1.937, 9.673], [4.618, 7.876, 2.394], [7.646, 6.575, 1.851], [7.959, 8.946, 3.076], [10.273, 5.924, 1.1], [9.474, 10.829, 5.397], [2.362, 6.586, 7.291], [2.792, 3.191, 6.789], [8.632, 8.275, 5.579], [10.899, 2.98, 0.8], [4.529, 1.805, 10.874], [4.296, 10.237, 0.558], [0.708, 4.723, 9.639], [7.558, 0.395, 0.646], [5.887, 3.153, 8.775], [8.663, 5.878, 9.78], [3.299, 4.238, 0.768], [3.597, 7.702, 9.554], [2.184, 1.096, 1.71], [5.037, 0.686, 2.777], [1.462, 5.377, 2.092], [7.599, 0.668, 3.765], [5.579, 9.135, 4.575], [9.587, 5.079, 3.768], [3.052, 8.896, 5.672], [6.934, 6.438, 4.897], [2.905, 6.271, 4.19], [5.855, 5.161, 10.927], [4.325, 0.614, 7.229], [0.549, 0.551, 3.839], [3.122, 0.337, 4.615], [8.011, 3.509, 0.011], [3.454, 4.909, 9.139], [8.789, 9.174, 10.576], [1.639, 7.323, 0.271], [1.985, 9.273, 3.069], [6.2, 8.107, 10.864], [0.138, 7.189, 3.91], [4.697, 5.701, 6.174], [0.554, 8.635, 6.022], [5.878, 2.516, 5.852], [1.325, 10.237, 10.971], [9.82, 1.278, 10.207], [1.003, 0.44, 6.503], [10.098, 10.549, 8.189], [6.268, 10.979, 9.104], [0.1, 2.661, 7.89], [9.731, 2.453, 5.493], [9.75, 0.336, 1.969], [0.305, 5.443, 6.265], [10.46, 8.838, 1.751], [9.138, 2.806, 2.654], [6.262, 6.127, 8.391]], "Sn": [[0.645, 7.284, 2.019], [1.811, 8.693, 9.736], [3.258, 4.805, 2.746], [0.18, 2.725, 9.873], [5.756, 6.707, 1.232], [6.225, 1.463, 7.584], [2.914, 0.544, 10.867], [7.652, 9.934, 4.839], [2.253, 1.835, 3.591], [10.047, 1.127, 6.985], [9.535, 1.257, 3.902], [4.279, 6.497, 8.001], [4.623, 3.706, 10.313], [4.679, 9.902, 6.241], [1.525, 10.11, 5.048], [1.479, 6.915, 5.468], [10.723, 4.269, 2.329], [8.624, 9.699, 1.408], [8.898, 1.966, 0.833]], "Zn": [[7.205, 4.598, 9.323], [5.865, 1.543, 4.239], [10.438, 4.165, 5.245], [4.441, 3.798, 5.922], [7.758, 7.586, 9.839], [2.234, 5.516, 10.762], [8.375, 5.261, 0.688], [5.711, 0.711, 0.977], [10.517, 6.313, 10.006]]}}, "run_times": ["melt and quench on the learned potential PET-MAD-S 1.6 (with VASP's single points, to correct its pressure), 6 runs (97 to 103 atoms): 2,955 to 8,128 s each on 16 vCPUs (AMD EPYC).", "r²SCAN+rVV10 relaxation in VASP, 6 runs (97 to 103 atoms): 1,312 to 13,955 s each on 16 vCPUs (AMD EPYC, Intel Xeon).", "r²SCAN response to a field in VASP, 4 runs (97 to 103 atoms): 3,012 to 5,872 s each on 16 vCPUs (AMD EPYC).", "r²SCAN+rVV10 force constants in VASP, 4 runs (97 to 103 atoms): 1,579 to 3,344 s each on 16 vCPUs (AMD EPYC).", "r²SCAN+rVV10 elastic constants in VASP, 6 runs (97 to 103 atoms): 2,328 to 4,408 s each on 16 vCPUs (AMD EPYC).", "HSE06 levels in VASP, 4 runs (97 to 103 atoms): 240 to 477 s each on 16 vCPUs (AMD EPYC).", "r²SCAN optical spectrum in VASP, 4 runs (97 to 103 atoms): 1,346 to 4,467 s each on 16 vCPUs (AMD EPYC)."]}